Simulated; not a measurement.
{"formula": "Rb2WI2Br4", "space_group": "I4/mmm", "property": "magnetic ground state among collinear orders", "method": {"name": "r²SCAN+U+rVV10 (U = 3 eV on W)", "program": "dft", "known_error": "On oxides and halides with a U in our tests, it told rightly whether a magnet has a net moment or is an antiferromagnet in 158 of 184, missed measured ordered moments by 0.3 μB on average, and gave an order to 10 of 11 that really have none. Its competing phases and elements may have used any of our builds. Put on one zero, their energies agreed within 0.13 meV per atom in nine of ten, but about one magnetic run in fifty ended in another state."}, "notes": ["The moments are spins alone, and a site's is that within a sphere whose radius is about 0.4 of its atom's shortest bond. That holds only a third to three quarters of a 4d or 5d ion's spin.", "The values with spin–orbit coupling rest on a further run, with no atom moved and the spins started along c. All the others leave it out.", "The magnetic orders were compared without spin–orbit coupling, which is strong on W, and can change which is lowest."], "caution": "Some of these results are doubtful; see the notes after them.", "values": {"magnetic_order": "antiferromagnetic", "kind_of_order_is_decided_in_this_method": true, "net_moment_μB_per_formula_unit": 0.0, "site_moments_μB": {"W": [1.39, -1.39]}, "with_spin_orbit": {"sizes_of_spin_moments_μB": {"W": 1.36}}, "without_it_on_the_same_k_points": {"sizes_of_spin_moments_μB": {"W": 1.39}}, "list_of_orders": [{"order": "the ground state's order (spins opposed in none of the W–W pairs at 7.48 Å and all at 7.74 Å)", "energy_meV_per_magnetic_atom": -7.0}, {"order": "spins opposed in all of the W–W pairs at 7.48 Å and half at 7.74 Å", "energy_meV_per_magnetic_atom": -3.9}, {"order": "spins opposed in half of the W–W pairs at 7.48 Å and half at 7.74 Å", "energy_meV_per_magnetic_atom": -3.8}, {"order": "parallel spins", "energy_meV_per_magnetic_atom": 0}]}, "structure": {"cell": {"a": 7.48, "c": 11.292}, "sites": [["Rb", "4d", 0, 0.5, 0.25], ["W", "2a", 0, 0, 0], ["I", "4e", 0, 0, 0.2478], ["Br", "8h", 0.2402, 0.2402, 0]], "relaxed_in": "r²SCAN+U+rVV10 (U = 3 eV on W)", "starting_structure": "a calculated one, made by putting other elements into a structure from the Materials Project or the Crystallography Open Database and relaxing it with the learned potential PET-OMat"}, "ground_state": {"method": "r²SCAN+U+rVV10", "program": "dft", "energy_above_hull_meV_per_atom": 7}, "notes_on_the_results": {"notes": ["By their coarse meshes of k-points, the list's energies can be several meV off.", "The crystal's relaxation began in space group Fmmm with 9 atoms in the primitive cell, and ended within 0.03 Å of the higher symmetry of space group I4/mmm.", "Spins are parallel out to 7.48 Å, and opposed in all of the W–W pairs at 7.74 Å and in none at 10.58 Å. The spins form alternating (001) layers, 5.6 Å apart. With its spins parallel, the net moment is 2.00 μB per formula unit, which counts the spin outside the spheres too.", "This is the lowest state found from five collinear starts. The list's distances and energies, per W, are from rougher runs with fewer k-points, on the structure relaxed from parallel spins. With the two compared states relaxed and with the full k-points, this state lies 7.1 meV per W below parallel spins. The list leaves out the state without moments, which lies at +1707.", "The electrons with a U may settle in several states, and this is the lowest that a search found in this cell.", "The gap in r²SCAN+U+rVV10 may be too narrow, but a U on Mo or W can also open a gap in a crystal that is really a metal."]}}